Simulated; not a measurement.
{"formula": "Pd8PtAu3", "space_group": "P-1", "property": "Bader charges", "method": {"name": "r²SCAN, with Bader's analysis of the density", "program": "our DFT code", "known_error": "In our tests on over 100 crystals, our DFT code's and VASP's mean charges of an element differed by 0.01 e in the median, and by about 0.3 e at most, in perchlorates, where our DFT code's match a calculation with all the electrons."}, "notes": ["A Bader charge is not an oxidation state: in a salt it's usually smaller, and in an alloy it also counts how the atoms share the space.", "Our own script averages the atoms' charges, and gives any maximum of the density on a bond between two like atoms of a non-metal or metalloid to those atoms.", "Electrons between the atoms, as in an electride, count as an atom's unless the density has a maximum there.", "The values leave out spin–orbit coupling."], "caution": "The crystal's structure or ground state is in some doubt; see the notes after the results.", "values": {"mean_charges_e": {"Pd": 0.06, "Pt": -0.17, "Au": -0.11}, "mean_basin_volumes_Å3": {"Pd": 14.9, "Pt": 17.0, "Au": 17.0}}, "structure": {"cell": {"a": 4.855, "b": 4.852, "c": 8.413, "alpha": 89.97, "beta": 106.64, "gamma": 99.47}, "sites": [["Pd", "2i", -0.0011, 0.5038, 0.1629], ["Pd", "2i", 0.0008, 0.001, 0.6691], ["Pd", "2i", 0.4997, 0.2478, 0.5837], ["Pd", "2i", 0.5002, 0.2467, 0.9173], ["Pt", "1a", 0, 0, 0], ["Au", "1g", 0, 0.5, 0.5], ["Au", "2i", 0.4975, 0.2514, 0.2492]], "relaxed_in": "r²SCAN", "starting_structure": "a calculated one from the Alexandria database"}, "ground_state": {"method": "r²SCAN", "program": "our DFT code", "energy_above_hull_meV_per_atom": 19, "magnetic_order": "ferromagnetic", "kind_of_order_is_decided_in_this_method": false}, "notes_on_the_results": {"notes": ["The remaining notes are on the crystal's structure and ground state.", "The magnetic order is undecided, since the lowest states are too close to rank with confidence. DFT often gives a metal weak moments that the real one lacks, so this one's may not be real.", "The moments vanish in a run with spin–orbit coupling, so the magnetic order that is given may exist only without it."]}, "run_times": {"this_property": ["Our DFT code, r²SCAN single point with Bader charges (12 atoms, 560 k-points, spin-polarised): 3.0 min on 16 vCPUs (Intel Xeon)."]}}